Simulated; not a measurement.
{"molecule": "V(SH)3", "what": "The cross section and rate for the ionisation of tris(sulfanyl)vanadium by electrons, with its polarisability, in the gas", "formula": "H3S3V", "ligands": {"SH": "sulfanyl"}, "about": "Each species is calculated as one molecule in vacuum, in its lowest form found. Molecules are chosen to fill series, and some have never been made.", "series": ["The ions of M(SH)3, in the gas", "The ions of VX3, in the gas", "The ions of V(SH)ₙ, in the gas"], "method": {"structure": "The lowest form found of the neutral, a triplet, from starts that the learned potential OrbMol-v2 proposed. It was relaxed in ωB97X-D3(BJ), in PySCF.", "cross_section": "The binary-encounter-Bethe (BEB) model of Kim and Rudd (Phys. Rev. A 50, 3954), a formula with no fitted constant, on the binding and kinetic energies of Hartree–Fock orbitals from PySCF 2.15.1. Those are in def2-TZVP. The level with the largest share (44%) of the orbital that ωB97X-D3(BJ)'s ion lacks is moved to ωB97M-V's vertical ionisation energy, as is any that lies above that, and the others keep Hartree–Fock's energies, which are often too deep. The rates depend strongly on those levels, so they're rougher than the peak. It's the total over all the ions that a collision gives, but leaves out excitation followed by autoionisation. Orbitals of like energies are listed together. Atoms beyond Ne have that basis uncontracted, and SBKJC core potentials, after Huo and Kim (Chem. Phys. Lett. 319, 576). Ionisation from those cores is left out.", "on_G₀W₀'s_levels": "The same sum, on ωB97X-D3(BJ)'s orbitals in that basis, with their binding energies from PySCF's G₀W₀ (density-fitted, by analytic continuation), and with no level moved. Each estimates a band of the photoelectron spectrum, without spin–orbit coupling, though beyond about 20 eV a real band often breaks up into satellites. Levels that DFT puts deeper than 40 eV only keep DFT's energies, and are marked so. A level's make-up is Löwdin's, in the free atoms' orbitals. Each spin has levels of its own, which only roughly stand for the ion's multiplets.", "dipole_and_polarisability": "ωB97M-V without its VV10 term, in PySCF, with all electrons in x2c-TZVPPall and diffuse functions. The polarisability is the electronic part alone, from the dipole in small static fields."}, "checks_against_measurements": ["On 1 measured peak cross section of a transition metal's compound, BEB on Hartree–Fock's levels is off by 0.30 Å² (2.0%), but that is too few to judge. BEB on G₀W₀'s levels is off by 9.7%.", "The rates, and the cross sections away from the peak, aren't checked.", "On 23 measured first photoelectron bands of transition metals' compounds (mostly closed shells), G₀W₀ is off by a mean of 0.25 eV (2.6%) and at most 0.7 eV, which passes the limit of 5% that was set beforehand. Their deeper levels aren't checked.", "On 16 measured polarisabilities (of hydrides, halides, three metallocenes and OsO4), ωB97M-V is off by a mean of 0.31 Å³ (3.6%), which passes the limit of 6% that was set beforehand, as do its trends. It had no case like this one, so this counts as unchecked."], "doubts": ["Some of these results are doubtful; see the notes after them."], "vertical_ionisation_energy_eV": {"ωB97M-V": 8.86, "PBE0-D3(BJ)": 8.66, "r²SCAN-D4": 8.35, "B2GP-PLYP-D3(BJ)": 9.04, "CCSD(T)": 8.75}, "Hartree–Fock_orbitals_[binding_eV,kinetic_eV,electrons]": [[10.0, 19.9, 1], [10.3, 19.0, 1], [10.5, 20.6, 1], [10.7, 18.2, 1], [10.8, 20.6, 1], [11.1, 18.4, 1], [11.6, 25.8, 2], [11.6, 31.2, 2], [12.2, 23.1, 1], [12.4, 19.5, 1], [14.3, 53.3, 1], [14.9, 19.6, 2], [14.9, 22.9, 2], [15.1, 19.0, 1], [16.5, 118.0, 1, "moved to the ionisation energy"], [17.0, 97.5, 1], [25.8, 13.2, 5], [26.2, 12.0, 1], [54.4, 74.7, 1], [55.9, 74.4, 2], [60.4, 75.2, 2], [61.7, 75.4, 1], [88.6, 41.1, 1], [93.1, 41.3, 1]], "BEB_cross_section_Å²": {"10 eV": 0.0417, "12 eV": 0.852, "15 eV": 3.15, "20 eV": 6.99, "30 eV": 11.5, "50 eV": 14.7, "70 eV": 15.1, "100 eV": 14.3, "200 eV": 11.0, "500 eV": 6.31, "1000 eV": 3.79}, "its_peak": {"eV": 65, "Å²": 15.1}, "BEB_rate_coefficient_for_Maxwellian_electrons_m³_per_s": {"kT = 2 eV": {"value": 5e-16, "with_the_methods'_highest_and_lowest_ionisation_energies": [4.9e-16, 5.1e-16]}, "kT = 3 eV": {"value": 4e-15, "with_the_methods'_highest_and_lowest_ionisation_energies": [4e-15, 4.1e-15]}, "kT = 5 eV": {"value": 2.5e-14, "with_the_methods'_highest_and_lowest_ionisation_energies": [2.5e-14, 2.5e-14]}, "kT = 10 eV": {"value": 1.2e-13, "with_the_methods'_highest_and_lowest_ionisation_energies": [1.2e-13, 1.2e-13]}}, "on_G₀W₀'s_levels": {"G₀W₀_levels_[binding_eV,kinetic_eV,electrons,make-up]": [[9.6, 26.9, 1, "88% S 3p"], [9.6, 57.4, 1, "59% S 3p, 33% V 3d"], [9.8, 20.0, 1, "95% S 3p"], [9.8, 51.6, 1, "62% S 3p, 32% V 3d"], [9.9, 75.2, 1, "48% V 3d, 44% S 3p"], [10.2, 19.4, 1, "93% S 3p"], [10.3, 44.9, 1, "65% S 3p, 31% V 3d"], [10.5, 20.3, 1, "91% S 3p"], [10.8, 31.5, 2, "81% S 3p"], [11.0, 35.8, 1, "76% S 3p"], [11.1, 43.8, 1, "64% S 3p, 30% V 3d"], [11.6, 20.9, 1, "83% S 3p"], [11.6, 60.4, 1, "51% S 3p, 41% V 3d"], [14.1, 20.5, 5, "58% S 3p, 25% H 1s"], [14.3, 27.6, 1, "51% S 3p, 23% H 1s"], [22.1, 13.4, 5, "74% S 3s"], [22.4, 12.2, 1, "69% S 3s"], [48.1, 73.8, 2, "100% V 3p", "DFT's"], [49.1, 73.7, 1, "99% V 3p", "DFT's"], [50.9, 74.4, 3, "99% V 3p", "DFT's"], [76.2, 40.6, 1, "98% V 3s", "DFT's"], [78.4, 40.8, 1, "98% V 3s", "DFT's"]], "BEB_cross_section_Å²": {"10 eV": 0.0902, "12 eV": 1.33, "15 eV": 3.85, "20 eV": 7.8, "30 eV": 12.8, "50 eV": 16.2, "70 eV": 16.5, "100 eV": 15.7, "200 eV": 12.1, "500 eV": 6.95, "1000 eV": 4.18}, "its_peak": {"eV": 65, "Å²": 16.6}, "BEB_rate_coefficient_for_Maxwellian_electrons_m³_per_s": {"kT = 2 eV": 6.5e-16, "kT = 3 eV": 4.9e-15, "kT = 5 eV": 2.9e-14, "kT = 10 eV": 1.3e-13}, "agreement": "Its first level, at 9.55 eV, is 8% above ωB97M-V's vertical ionisation energy. Its peak is 10% above that on Hartree–Fock's levels, and its rate at kT = 3 eV is 22% above theirs."}, "in_ωB97M-V": {"dipole_moment_D": 1.38, "mean_polarisability_Å³": 15.9}, "atoms_in_ωB97X-D3(BJ)_Å": "V 0.000 0.000 0.000; S -1.239 1.745 0.651; H -0.563 2.006 1.780; S -0.191 -1.891 1.173; H -1.441 -1.577 1.557; S 2.003 0.338 -0.914; H 1.485 0.889 -2.029", "notes_on_the_results": {"doubts": ["In ωB97M-V, V(SH)3⁺ at the neutral's structure is a mixture of spins (⟨S²⟩ is 1.00, against 0.75 for a pure doublet), and no energy is corrected for that."]}, "run_times": ["ωB97X-D3(BJ) relaxations of a neutral species, with its vibrations, and its single points in four functionals and with spin–orbit coupling, and its ions at that structure, its Hartree–Fock orbitals and its dipole in small fields, in PySCF (7 atoms): 1,922 s on 4 vCPUs (AMD EPYC).", "ωB97X-D3(BJ) single points of a neutral and its cation, with the neutral's Hartree–Fock orbitals and G0W0 levels, in PySCF (7 atoms): 112 s on 4 vCPUs (AMD EPYC)."]}